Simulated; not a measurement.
{"formula": "ZnRe2O8", "space_group": "P-3m1", "property": "Seebeck coefficient against doping and temperature", "of": {"carriers": "electrons"}, "method": {"name": "Boltzmann equation at a constant relaxation time, on r²SCAN's bands with spin–orbit coupling and without rVV10", "program": "The DFT code and BoltzTraP2 26.3.1", "known_error": "In our only tests with gaps over 1 eV in r²SCAN, on three oxides and TiCoSb, whose gaps reach 2.2 eV, it fell short of all 14 measured coefficients, typically by a third."}, "notes": ["BoltzTraP2 interpolated the bands from 92 k-points that symmetry leaves distinct, and misses further points near the edges by about 1 meV.", "Each mass is that of one parabolic band with as many electrons and the same conductivity or Seebeck coefficient.", "The values without an axis are for grains of all orientations side by side.", "While one sign of carrier conducts, the coefficient depends on how the relaxation time changes with energy, and not on its length. The second set of values has scattering in proportion to the density of states, which in doped crystals missed measurements by more, nearly always falling short, and sometimes had the wrong sign.", "Doping only moves the Fermi level in the static crystal's bands, which is crude at 10²¹ per cm³. Phonon drag and polarons are left out, and whether the crystal can be so doped or so heated isn't calculated.", "The remaining notes are on the crystal's structure and ground state.", "The gap in r²SCAN+rVV10 is typically 20 to 30% too narrow, by our tests."], "caution": "Some of these results are doubtful; see the notes after them.", "structure": {"cell": {"a": 5.714, "c": 6.002}, "sites": [["Zn", "1a", 0, 0, 0], ["Re", "2d", "1/3", "2/3", 0.2905], ["O", "2d", "1/3", "2/3", 0.5757], ["O", "6i", 0.1682, 0.8318, 0.1962]], "relaxed_in": "r²SCAN+rVV10", "starting_structure": "a calculated one from the Materials Project"}, "values": {"net_doping_per_cm3": [1e+18, 1e+19, 1e+20, 1e+21], "seebeck_coefficient_microvolt_per_K": {"300 K": [-760, -562, -364, -168], "600 K": [-817, -618, -420, -222], "900 K": [-852, -654, -455, -257]}, "seebeck_coefficient_with_scattering_by_density_of_states_microvolt_per_K": {"300 K": [-722, -524, -326, -137], "600 K": [-792, -594, -395, -198], "900 K": [-835, -636, -438, -240]}, "seebeck_coefficient_by_axis_microvolt_per_K": {"a": {"300 K": [-751, -552, -354, -158], "600 K": [-812, -613, -415, -217], "900 K": [-852, -653, -455, -257]}, "c": {"300 K": [-773, -575, -377, -181], "600 K": [-823, -625, -426, -227], "900 K": [-852, -654, -455, -256]}}, "conductivity_over_relaxation_time_1e18_per_ohm_m_s": {"300 K": [0.0051, 0.051, 0.51, 4.5], "600 K": [0.0031, 0.03, 0.3, 2.8], "900 K": [0.0021, 0.021, 0.21, 2.0]}, "conductivity_over_relaxation_time_by_axis_1e18_per_ohm_m_s": {"a": {"300 K": [0.0045, 0.045, 0.44, 3.8], "600 K": [0.0025, 0.025, 0.25, 2.3], "900 K": [0.0017, 0.017, 0.17, 1.6]}, "c": {"300 K": [0.0065, 0.065, 0.64, 5.9], "600 K": [0.0042, 0.042, 0.41, 3.9], "900 K": [0.0029, 0.029, 0.29, 2.7]}}, "fermi_level_above_the_conduction_band_bottom_eV": {"300 K": [-0.18, -0.12, -0.06, 0.01], "600 K": [-0.41, -0.29, -0.17, -0.05], "900 K": [-0.66, -0.48, -0.3, -0.12]}, "conductivity_mass_in_electron_masses": {"300 K": [5.5, 5.5, 5.6, 6.2], "600 K": [9.2, 9.2, 9.3, 10], "900 K": [14, 14, 14, 14]}, "seebeck_mass_in_electron_masses": {"300 K": [7.9, 7.9, 7.8, 7.2], "600 K": [6.1, 6.1, 6.1, 5.8], "900 K": [5.3, 5.3, 5.3, 5.2]}, "highest_power_factor_over_relaxation_time_1e10_W_per_m_K2_s": {"300 K": 13, "600 K": 14, "900 K": 13}, "doping_at_that_power_factor_per_cm3": {"300 K": 8e+20, "600 K": 1e+21, "900 K": 1e+21}, "seebeck_coefficient_at_that_power_factor_microvolt_per_K": {"300 K": -187, "600 K": -222, "900 K": -257}, "gap_of_these_bands_eV": 4.41}, "ground_state": {"method": "r²SCAN+rVV10", "program": "dft", "energy_above_hull_meV_per_atom": 0, "magnetic_order": "none"}, "notes_on_the_results": {"notes": ["The electrons are so heavy that they may hop rather than move in bands, which the calculation assumes.", "The bands have a gap of 4.41 eV, against a gap of 4.46 eV without spin–orbit coupling.", "Within 0.3 eV of their bottom, the conduction bands have minima at L (3 valleys), at A (one valley, 0.10 eV higher), at a point near k = (0, 0.33, 0.3) (6 valleys, 0.24 eV higher) and at Γ (one valley, 0.29 eV higher). Here k is in the reciprocal axes of the conventional cell. Valleys with a barrier of under 15 meV between them count as one.", "The highest power factor is sought among the dopings of 10¹⁷ to 10²¹ per cm³ that give the coefficient the carriers' own sign, and leave the Fermi level within 0.5 eV of the gap. At 600 and 900 K it is still rising at one of those limits.", "The remaining notes are on the crystal's structure and ground state.", "The crystal's relaxation began in space group P-3 with 11 atoms in the primitive cell, and ended within 0.03 Å of the higher symmetry of space group P-3m1."]}, "run_times": {"this_property": ["r²SCAN single point, 2 runs (11 atoms): 5 s (4×4×4 k-mesh) and 6 s (288 k-points) on 4 vCPUs (AMD EPYC).", "r²SCAN single point with band energies, 3 runs (11 atoms, 4×4×4 k-mesh): from 7 s (bands at 15 k-points) to 10 s (bands at 41 k-points) on 4 vCPUs (AMD EPYC), summing to 26 s.", "r²SCAN+SOC single point with band energies, 2 runs (11 atoms, 4×4×4 k-mesh): 7 s (bands at 38 k-points) and 14 s (bands at 94 k-points) on 16 vCPUs (AMD EPYC).", "BoltzTraP2, band interpolation and Boltzmann transport (11 atoms, 15 bands, 92 irreducible k-points): 5 s on 4 vCPUs (Intel Xeon).", "BoltzTraP2, band interpolation and search for valleys (11 atoms, 15 bands, 92 irreducible k-points): 2 s on 4 vCPUs (Intel Xeon).", "Together these used 8.5 vCPU-minutes."]}}